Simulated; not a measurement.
{"kind": "a ferroelectric domain wall in a random alloy", "material": "Hf₀.₈₇₅Zr₀.₁₂₅O₂", "phase": "the polar orthorhombic phase (Pca2₁), with its long axis a, its polar and spacer layers of oxygen stacked along b, and its polar axis c. Its non-polar parent is taken as the cubic fluorite", "condition": "on its own relaxed lattice", "wall": "180° wall on (010), with the tetragonal pattern reversed and the polar layers in register, which is locally Pbca", "domains": "B is A under the operation (a,b,−c) about a cation's site of the cubic fluorite. The tetragonal pattern is the oxygen columns' alternating shift along a.", "route": "As the wall moves, the threefold oxygens pass through the cations' plane, into the next tetrahedron along c. A layer that is half switched shears towards the monoclinic phase, and isn't counted as a form of this wall.", "method": "Plane-wave PAW DFT at 0 K, with no applied field and no zero-point energy, in the DFT code, whose builds are named with the runs below. The main method is r²SCAN+rVV10, on whose forces the structures were relaxed. The periodic cell has 168 sites and two walls, and is 35 Å long. It holds one random arrangement (number 1), with the guests spread evenly over the planes, and its lattice is the single domain's, relaxed in the host's shape. The wall's energy is the mean of four walls, from two cells in which the domains have changed places, so that the alloy's local preference for either domain cancels. One wall was then put at four places, 5.0 Å apart, which climbing elastic bands join. The learned potential PET-MAD proposed starts and steps. It relaxed 6 shaken copies of each single domain, 11 of each place of the wall and several starting paths for each band, and DFT tried the lowest. A copy of a single domain in which a row had reversed wasn't counted, though in a rich alloy one can be lower. The values in r²SCAN, PBEsol, LDA and HSE06 are single points on the main method's structures, stretched as each one's lattice of the pure host is, which tend to agree better than separate relaxations would. In a rich alloy the pure host's stretch leaves the other methods under stress. The DFT code's energies are on a shifted 2×2×1 k-mesh, at a cutoff of 540 eV (510 in HSE06). Its search for lower electronic states was on for each of those points, which were closed shells, without spin.", "numerical_checks": "One arrangement in a small cell is only a sample. Along one series of AlScN the wall's energy strayed from a smooth trend by up to about 20%. Barriers hold only for the cell that is named, since in AlN eight lone defects' effects on one changed by 100% of their mean size, on average, in a cell of twice the area.", "series": ["The 180° wall on (010), with the tetragonal pattern reversed and the polar layers in register, which is locally Pbca, moving so that the threefold oxygens pass through the cations' plane, into the next tetrahedron along c, in HfO₂ alloyed with Zr, in arrangement 1, changing the share of its Hf that is replaced", "The 180° wall on (010), with the tetragonal pattern reversed and the polar layers in register, which is locally Pbca, moving so that the threefold oxygens pass through the cations' plane, into the next tetrahedron along c, in HfO₂ with about 12% of its Hf replaced, in arrangement 1, changing the guests"], "lab_check": "No measured wall energy, barrier or binding energy was found for HfO₂ or ZrO₂, so these values are unchecked. Of the first twelve 180° walls calculated in Hf₀.₅Zr₀.₅O₂, the main method's lowest is the one that is locally Pbca, which is the one that has been imaged (PMC8814215). That is a weak test, since earlier calculations agree. A preprint's line scans find more La at two of HfO₂'s walls than in the domains (arXiv:2603.15041), and our mark, set beforehand, was that La paired with a vacancy binds by over 0.05 eV at more than half of the walls. It does so at four of the six that were calculated, one of them by only 0.07 eV, and the other two give no binding, since the vacancy hops. That too is weak, as it tests only a sign, and our rule for telling a hop was settled after those runs.", "wall_energy_mJ_per_m2": {"r²SCAN+rVV10": -39, "r²SCAN": -28, "PBEsol": -31, "LDA": -39, "HSE06": -20}, "mean_barrier_of_the_three_steps_in_both_directions_mJ_per_m2": {"r²SCAN+rVV10": 253, "r²SCAN": 260, "PBEsol": 247, "LDA": 262, "HSE06": 282}, "agreement": "The methods agree on the sign of the wall's energy, and span 49% of the largest value. The methods agree on the sign of the mean barrier to one step of the wall, and span 12% of the largest value.", "frame": "The wall lies in the xy plane, with the domain A above it and B below, and a step moves it upwards, so that B grows. From the non-polar parent, A's cations are shifted against its anions towards +x, and B's towards −x, and at a 90° wall both towards +z as well. A row is a line of atoms along x.", "steps": [{"band": 1, "cations_beside_the_oxygens_that_move": {"Hf": 7, "Zr": 1}, "barrier_upwards_and_downwards_eV": {"r²SCAN+rVV10": [0.832, 0.842], "r²SCAN": [0.863, 0.872], "PBEsol": [0.813, 0.821], "LDA": [0.846, 0.858], "HSE06": [0.938, 0.941]}}, {"band": 2, "cations_beside_the_oxygens_that_move": {"Hf": 7, "Zr": 1}, "barrier_upwards_and_downwards_eV": {"r²SCAN+rVV10": [0.831, 0.825], "r²SCAN": [0.861, 0.856], "PBEsol": [0.811, 0.806], "LDA": [0.846, 0.84], "HSE06": [0.934, 0.931]}}, {"band": 3, "cations_beside_the_oxygens_that_move": {"Hf": 7, "Zr": 1}, "barrier_upwards_and_downwards_eV": {"r²SCAN+rVV10": [0.836, 0.837], "r²SCAN": [0.867, 0.868], "PBEsol": [0.816, 0.817], "LDA": [0.851, 0.851], "HSE06": [0.938, 0.94]}}], "in_r²SCAN+rVV10": {"lattice_Å": {"a": 5.236, "b": 5.023, "c": 5.048}, "shift_between_the_domains_as_a_share_of_the_pure_host's": 1.001, "wall's_area_in_the_cell_Å2": 52.9, "pure_host's_wall_energy_mJ_per_m2": -39, "bonds_and_charges": {"about": "An ion's neighbours are the counter-ions within 1.27 times the mean of its three shortest bonds.", "in_a_single_domain": {"O": {"least_and_most_Bader_charge": [-1.37, -1.35]}, "Hf": {"ions_by_number_of_neighbours": {"7": 49}, "shortest_mean_longest_bond_Å": [2.024, 2.144, 2.232], "least_and_most_Bader_charge": [2.73, 2.73]}, "Zr": {"ions_by_number_of_neighbours": {"7": 7}, "shortest_mean_longest_bond_Å": [2.032, 2.157, 2.249], "least_and_most_Bader_charge": [2.69, 2.69]}}, "within_2.9_Å_of_the_walls": {"O": {"least_and_most_Bader_charge": [-1.37, -1.35]}, "Hf": {"ions_by_number_of_neighbours": {"7": 16}, "shortest_mean_longest_bond_Å": [2.024, 2.142, 2.216], "least_and_most_Bader_charge": [2.73, 2.73]}}}, "about_the_shift_between_the_domains": "It's the oxygens' travel on this route, which grows as the polar distortion weakens."}, "gap_on_the_k-mesh,_which_misses_Γ,_in_a_single_domain_and_with_the_walls_eV": {"r²SCAN+rVV10": [4.99, 4.94], "HSE06": [6.12, 6.07]}, "structure_in_r²SCAN+rVV10": {"about": "The atoms within 2.9 Å of the plane where the domains were joined, in Å.", "cell": [[5.048, 5.236, 0.0], [-5.048, 5.236, 0.0], [-0.007, -0.001, 35.098]], "atoms": ["O -0.617 1.950 -2.114", "O -3.146 5.902 -2.100", "O -0.592 4.562 -2.883", "O 1.921 3.285 -2.882", "O -0.624 7.180 -2.119", "O -3.139 0.664 -2.110", "O -5.649 4.566 -2.885", "O -3.134 3.278 -2.878", "Hf 0.030 0.181 -1.154", "Hf 2.556 2.441 -1.149", "Hf 0.034 5.417 -1.154", "Hf -2.489 2.436 -1.154", "O 1.284 1.371 0.232", "O -1.238 6.486 0.226", "O 1.256 3.869 -0.225", "O 3.781 3.987 -0.231", "O 1.286 6.604 0.226", "O -1.239 1.248 0.228", "O -3.792 3.867 -0.227", "O -1.267 3.987 -0.227", "Hf -0.018 2.800 1.152", "Hf -2.541 5.055 1.150", "Hf -0.011 8.035 1.151", "Hf 2.508 5.059 1.150", "O 0.606 1.944 2.883", "O -1.898 5.895 2.881", "O 0.640 4.562 2.119", "O 3.164 3.285 2.100", "O 0.618 7.183 2.883", "O -1.908 0.664 2.885", "O -4.413 4.566 2.114", "O -1.893 3.282 2.109"]}, "run_times": ["r²SCAN+rVV10 relaxation of the unit cell, with starts or steps proposed by the learned potential PET-MAD, and its Berry phases (12 atoms): 73 s on 8 vCPUs (AMD EPYC).", "r²SCAN+rVV10 relaxations and elastic bands of a clean wall in the DFT code, with starts or steps proposed by the learned potential PET-MAD (84 atoms): 2,595 s on 8 vCPUs (AMD EPYC).", "r²SCAN+rVV10 single points, with a search for lower electronic states (84 atoms): 558 s on 8 vCPUs (AMD EPYC).", "r²SCAN+rVV10 relaxations of the alloy's two single domains, in the DFT code, with starts or steps proposed by the learned potential PET-MAD (168 atoms): 407 s on 8 vCPUs (AMD EPYC).", "r²SCAN+rVV10 relaxations of the alloy with the wall at one place, in the DFT code, with starts or steps proposed by the learned potential PET-MAD, 5 runs (168 atoms): 190 to 265 s each on 8 vCPUs (AMD EPYC).", "r²SCAN+rVV10 elastic bands of one step of the wall, in the DFT code, with starts or steps proposed by the learned potential PET-MAD, 3 runs (168 atoms): 1,355 to 1,649 s each on 8 vCPUs (AMD EPYC).", "r²SCAN+rVV10 single points, with a search for lower electronic states (168 atoms): 1,465 s on 16 vCPUs (AMD EPYC).", "r²SCAN relaxation of the unit cell, with starts or steps proposed by the learned potential PET-MAD, and its Berry phases (12 atoms): 61 s on 8 vCPUs (AMD EPYC).", "r²SCAN single points, with a search for lower electronic states (168 atoms): 1,978 s on 16 vCPUs (Intel Xeon).", "PBEsol relaxation of the unit cell, with starts or steps proposed by the learned potential PET-MAD, and its Berry phases (12 atoms): 63 s on 8 vCPUs (AMD EPYC).", "PBEsol single points, with a search for lower electronic states (168 atoms): 538 s on 8 vCPUs (AMD EPYC).", "LDA relaxation of the unit cell, with starts or steps proposed by the learned potential PET-MAD, and its Berry phases (12 atoms): 55 s on 8 vCPUs (AMD EPYC).", "LDA single points, with a search for lower electronic states (168 atoms): 543 s on 8 vCPUs (AMD EPYC).", "HSE06 relaxation of the unit cell, with starts or steps proposed by the learned potential PET-MAD (12 atoms): 63 s on 8 vCPUs (AMD EPYC).", "HSE06 single points, with a search for lower electronic states (168 atoms): 210 s on one H200."]}